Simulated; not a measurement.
{"formula": "Na2AgAcCl6", "space_group": "R3", "property": "relaxed structure and formation energy", "method": {"name": "r²SCAN+rVV10", "program": "dft", "known_error": "On compounds with a large volume per atom in our tests, it missed measured formation enthalpies by 0.06 eV per atom and volumes by 1.7% on average."}, "notes": ["A learned potential took the relaxation's first steps, and DFT finished it. No distortion of lower symmetry was looked for, except any that an order of spins or orbitals brings, so the crystal may be unstable against one.", "The values with spin–orbit coupling rest on a further run, with no atom moved. All the others leave it out.", "The hull is built from a list of measured and predicted phases of these elements, in the same method. Most of those were relaxed by a learned potential and then loosely by DFT, which in a few left the potential's cell as it was.", "In our tests the cohesive energies of 22 transition metals missed by 0.4 eV per atom on average, and a compound carries its elements' errors in proportion.", "A label such as Na1 counts that element's sites, in the structure's order.", "The formation energy is relative to bcc Na, fcc Ag, fcc Ac and Cl₂ molecules.", "Our list of phases has no other structure of this formula, so none was compared.", "Actinium has no stable isotope, so this crystal is radioactive.", "r²SCAN+rVV10 puts Cu's and Ag's filled d levels too high, so such a compound's gap is typically 1 to 2 eV too narrow, and can close."], "structure": {"cell": {"a": 7.05, "c": 18.698}, "sites": [["Na", "3a", 0, 0, 0], ["Na", "3a", 0, 0, 0.5007], ["Ag", "3a", 0, 0, 0.2078], ["Ac", "3a", 0, 0, 0.704], ["Cl", "9b", 0.0203, 0.7147, 0.1009], ["Cl", "9b", 0.0243, 0.3611, 0.2655]], "relaxed_in": "r²SCAN+rVV10", "before_relaxation": {"source": "a calculated one from the Alexandria database", "space_group": "R3", "cell": {"a": 7.181, "c": 19.278}, "sites": [["Na", "3a", 0, 0, 0], ["Na", "3a", 0, 0, 0.4977], ["Ag", "3a", 0, 0, 0.2065], ["Ac", "3a", 0, 0, 0.6999], ["Cl", "9b", 0.005, 0.7035, 0.1009], ["Cl", "9b", 0.0293, 0.36, 0.2664]]}}, "values": {"formation_energy_eV_per_atom": -2.084, "energy_above_hull_meV_per_atom": 94, "cohesive_energy_eV_per_atom": 3.8, "band_gap_eV": 4.12, "gap_is_direct": false, "least_direct_gap_eV": 4.24, "density_g_per_cm3": 3.67, "volume_Å3_per_atom": 26.83, "magnetic_order": "none", "formation_energy_with_spin_orbit_eV_per_atom": -2.082, "band_gap_with_spin_orbit_eV": 4.08, "least_direct_gap_with_spin_orbit_eV": 4.19, "dimensions_of_bonding": 3, "is_polar": true, "nearest_neighbours_Å": {"Ag–Cl": 2.69, "Na–Cl": 2.7, "Ac–Cl": 2.86}, "neighbours": {"Na1": "6 Cl (3 at 2.74 and 3 at 2.81 Å) [NaCl₆ octahedron, angles 80 to 100°]", "Na2": "6 Cl (3 at 2.70 and 3 at 2.84 Å) [NaCl₆ octahedron, angles 83 to 100°]", "Ag": "6 Cl (3 at 2.69 and 3 at 2.89 Å) [AgCl₆ octahedron, angles 77 to 105°]", "Ac": "6 Cl (3 at 2.86 and 3 at 2.93 Å) [AcCl₆ octahedron, angles 80 to 104°]", "Cl1": "2 Na at 2.70 and 2.81 Å, 1 Ac at 2.86 Å and 1 Ag at 2.89 Å", "Cl2": "1 Ag at 2.69 Å, 2 Na at 2.74 and 2.84 Å and 1 Ac at 2.93 Å"}, "shortest_distances_of_other_pairs_Å": {"Na–Ac": 3.8, "Na–Ag": 3.88}, "lowest_mixture_of_other_formulas": [{"formula": "AcCl3", "space_group": "P6_3/m", "share_of_atoms": 0.4, "formation_energy_eV_per_atom": -2.962, "structure_is_from": "the Materials Project"}, {"formula": "NaCl", "space_group": "Fm-3m", "share_of_atoms": 0.4, "formation_energy_eV_per_atom": -2.147, "structure_is_from": "the Materials Project"}, {"formula": "AgCl", "space_group": "Fm-3m", "share_of_atoms": 0.2, "formation_energy_eV_per_atom": -0.673, "structure_is_from": "the Materials Project"}], "energy_above_that_mixture_meV_per_atom": 94}, "notes_on_the_results": {"notes": ["Through its 6 Cl, Na1 shares a face with 1 Ag, edges with 3 Ac, and corners with 6 Na (Na–Cl–Na 133 to 137°) and 3 Ag. Through its 6 Cl, Na2 shares a face with 1 Ac, edges with 3 Ag, and corners with 6 Na (Na–Cl–Na 133 to 137°) and 3 Ac. Through its 6 Cl, Ag shares a face with 1 Na, edges with 3 Na, and corners with 3 Na and 6 Ac. Through its 6 Cl, Ac shares a face with 1 Na, edges with 3 Na, and corners with 3 Na and 6 Ag.", "No moments survive from a start with parallel spins.", "The band gap is indirect, from a point near k = (0, 0, 0.89) to Γ. At their nearest, the two edges' k-points lie 0.30 Å⁻¹ apart. The least direct gap lies at a point near k = (0, 0, 0.04). Here k is in the reciprocal axes of the conventional cell."]}, "run_times": {"relaxation_and_ground_state": ["The learned potential PET-MAD, first guess at the structure, which DFT may not use (10 atoms): 14 s on 4 vCPUs (AMD EPYC).", "r²SCAN+rVV10 single point, 3 runs (10 atoms): from 54 s (162 k-points) to 74 s (50 k-points, spin-polarised) on 4 vCPUs (Intel Xeon), summing to 3.2 min.", "r²SCAN+rVV10 relaxation (10 atoms, 50 k-points, 7 steps): 83 s on 16 vCPUs (Intel Xeon).", "r²SCAN+rVV10 single point with band energies, 3 runs (10 atoms, 50 k-points): from 51 s (bands at 41 k-points) to 65 s (bands at 10 k-points) on 4 vCPUs (Intel Xeon), summing to 2.9 min.", "r²SCAN+rVV10+SOC single point with band energies (10 atoms, 3×3×3 k-mesh, bands at 11 k-points): 27 s on 16 vCPUs (Intel Xeon).", "Together these used 55 vCPU-minutes."]}}